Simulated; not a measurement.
{"formula": "K2Pb3(CO3)3F2", "space_group": "P6_3/mmc", "property": "refractive index and optical absorption", "method": {"name": "r²SCAN+rVV10 by independent particles, moved to HSE06's gap, without excitons, local fields, phonons or spin–orbit coupling", "program": "dft", "known_error": "In our tests on 54 crystals with direct gaps over 1.2 eV, it missed the refractive index measured below the gap by 3% on average, while Abbe numbers were about a quarter too high, and absorption near the edge was often only half the measured."}, "notes": ["Local fields would lower the index and the absorption most for light polarised perpendicular to its layers. In our tests on four layered semiconductors, that index less the one within the layers was 0.2 to 0.6 too high, so a large birefringence may be half the real one, and a small one many times too small or of the wrong sign. If p, d or f levels of Pb form a band edge, spin–orbit coupling mixes them, which can brighten a weak or forbidden transition, though not one that parity forbids.", "The onsets share the error of HSE06's gap. In our tests on ten halides of Tl or Pb, HSE06 without spin–orbit coupling missed the measured gap by 0.3 eV on average, either way.", "In our tests on five halides of Tl or Pb, HSE06's gap with the coupling was 0.4 to 1.0 eV narrower than the measured one.", "The remaining notes are on the crystal's structure and ground state.", "The gap in r²SCAN+rVV10 is typically 20 to 30% too narrow, by our tests.", "With spin–orbit coupling a gap in r²SCAN+rVV10 is usually too narrow, so it needn't be nearer the real one than the gap without."], "caution": "Some of these results are doubtful; see the notes after them.", "values": {"refractive_index_at_long_wavelengths": 1.84, "electronic_permittivity": 3.4, "refractive_index_at_589_nm": 1.88, "refractive_index_at_589_nm_by_polarisation": {"across c": 1.94, "along c": 1.76}, "birefringence_at_long_wavelengths": 0.173, "birefringence_at_589_nm": 0.187, "abbe_number": 30, "onset_of_direct_absorption_at_1_per_μm_eV": 5.22, "onset_above_band_gap_eV": 0.59, "onset_of_direct_absorption_at_10_per_μm_eV": 5.32, "direct_absorption_at_589_nm_per_μm": 0, "efficiency_of_an_ideal_solar_cell_0.5_μm_thick_by_direct_absorption_percent": 0.0}, "structure": {"cell": {"a": 5.272, "c": 23.001}, "sites": [["K", "4f", "1/3", "2/3", 0.6533], ["Pb", "2c", "1/3", "2/3", 0.25], ["Pb", "4f", "1/3", "2/3", 0.0463], ["C", "2b", 0, 0, 0.25], ["C", "4e", 0, 0, 0.0649], ["O", "6h", 0.8589, 0.7178, 0.25], ["O", "12k", 0.1411, 0.2822, 0.5646], ["F", "4f", "1/3", "2/3", 0.1451]], "relaxed_in": "r²SCAN+rVV10", "starting_structure": "a measured one from the Crystallography Open Database"}, "measured": ["The measured optical gap is 4.32 eV, at an unstated temperature, by diffuse reflectance, taken here to be of the form with space group P6_3/mmc (Lin et al., Inorganic Chemistry, 2015).", "A measured optical gap includes the effect of vibrations, which usually narrow it, by as much as 1 eV in the widest gaps. The exciton's binding lowers it too, and only some calculations include that. It can lie above a calculated one where the gap is indirect or forbidden, or where it is read from a Tauc plot, which depends on the kind of transition that is assumed."], "ground_state": {"method": "r²SCAN+rVV10", "program": "dft", "energy_above_hull_meV_per_atom": 2, "magnetic_order": "none"}, "notes_on_the_results": {"notes": ["Every transition is moved up by 0.91 eV, which makes the least direct gap 5.02 eV, as in HSE06. The band gap in HSE06 is 4.64 eV, and without phonons nothing is absorbed between the two.", "The transition across r²SCAN+rVV10's least direct gap, at Γ, is forbidden or nearly so: its Kane energy 2|p|²/m is under 0.01 eV. The first transition at that point whose mean Kane energy is 1 eV or more lies 1.50 eV higher.", "The polarisations' onsets lie close together: their spread, from where one reaches 1 per μm to where all do, is 0.07 eV.", "Up to 12 eV, the mean ε₂, smoothed by 0.1 eV, has peaks of 4.4 at 6.1 eV and 6.3 at 9.1 eV.", "Spin–orbit coupling, which is left out, narrows the least direct gap by 0.61 eV, and may move the onsets by as much.", "The remaining notes are on the crystal's structure and ground state.", "The ground state's band edges weren't searched for again with spin–orbit coupling, so its gap with that may be too wide."]}, "run_times": {"this_property": ["HSE06 single point with band energies (38 atoms, 16 k-points, bands at 6 k-points): 39 s on 16 vCPUs (AMD EPYC).", "r²SCAN+rVV10 single point with independent-particle optics (38 atoms, 54 k-points, 257 bands, k·p interpolation between the k-points): 46 s on 16 vCPUs (AMD EPYC).", "r²SCAN+rVV10 single point with independent-particle optics (38 atoms, 54 k-points, 1 k-point for the optics, 67 empty bands): 26 s on 16 vCPUs (AMD EPYC).", "Together these used 30 vCPU-minutes."]}}